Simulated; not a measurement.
{"formula": "C18H20N4O8", "space_group": "P-1", "property": "relaxed structure and formation energy", "method": {"name": "r²SCAN+rVV10", "program": "dft", "known_error": "On molecular and organic crystals with hydrogen in our tests, none with a Hubbard U, it put 14 formation energies 0.1 eV per atom below their measured enthalpies, and made volumes 5% too small, on average. Its competing phases and elements may have used any of our builds. Put on one zero, their energies agreed within 0.13 meV per atom in nine of ten, but about one magnetic run in fifty ended in another state."}, "notes": ["DFT took every step of the relaxation. No distortion of lower symmetry was looked for, except any that an order of spins or orbitals brings, so the crystal may be unstable against one.", "The hull is built from a list of measured and predicted phases of these elements, in the same method. Most of those were relaxed by a learned potential and then loosely by DFT, which in a few left the potential's cell as it was.", "The formation energy leaves out zero-point energy, which matters with so much hydrogen, and in our tests those of compounds rich in N–H bonds lay 0.06 to 0.19 eV per atom below their measured enthalpies.", "The cohesive energy is relative to free atoms, and not to free molecules.", "An organic compound can lie far above the hull and still keep, since its bonds change only over high barriers.", "The groups are judged by their atoms' distances, and leave out bonds to metals.", "A label such as C1 counts that element's sites, in the structure's order.", "The formation energy is relative to graphite, H₂ molecules, O₂ molecules and N₂ molecules.", "Our list of phases has no other structure of this formula, so none was compared.", "In a crystal of molecules, the gap in r²SCAN+rVV10 was typically 35 to 45% narrower than by G₀W₀ in our tests."], "caution": "Some of these results are doubtful; see the notes after them.", "values": {"formation_energy_eV_per_atom": -0.248, "energy_above_hull_meV_per_atom": 334, "cohesive_energy_eV_per_atom": 4.8, "band_gap_eV": 2.02, "gap_is_direct": false, "least_direct_gap_eV": 2.05, "density_g_per_cm3": 1.57, "volume_Å3_per_atom": 8.89, "magnetic_order": "none", "covalent_groups_of_non_metals_per_formula_unit": {"C7H6N2O3": 2, "C4H8O2": 1}, "dimensions_of_bonding": 0, "is_polar": false, "nearest_neighbours_Å": {"H–N": 1.02, "C–H": 1.08, "O–N": 1.23, "C–O": 1.24, "C–C": 1.38}, "neighbours": {"C1, C2, C5 and C8": "1 H at 1.08 Å and 2 C at 1.38 to 1.40 Å (C–C–C 118 to 121°)", "C3": "3 C (1 at 1.39, 1 at 1.40 and 1 at 1.49 Å)", "C4 and C6": "2 H at 1.09 to 1.10 Å (110° apart), 1 O at 1.43 Å and 1 C at 1.51 Å (O–C–C 110°)", "C7": "2 C at 1.39 Å and 1 N at 1.46 Å", "C9": "1 O at 1.24 Å, 1 N at 1.33 Å (O–C–N 123°) and 1 C at 1.49 Å", "H1, H2, H3, H5, H6, H7, H8 and H9": "1 C at 1.08 to 1.10 Å", "H4 and H10": "1 N at 1.02 Å, facing 1 O at 1.84 to 1.92 Å (N–H···O 160 to 167°)", "O1": "2 C at 1.43 Å (110° apart)", "O2 and O4": "1 N at 1.23 Å", "O3": "1 C at 1.24 Å", "N1": "2 H at 1.02 Å (120° apart) and 1 C at 1.33 Å", "N2": "2 O at 1.23 Å (124° apart) and 1 C at 1.46 Å"}, "lowest_mixture_of_other_formulas": [{"formula": "(NH4)2CO3·H2O", "space_group": "Pnma", "share_of_atoms": 0.68, "formation_energy_eV_per_atom": -0.855, "structure_is_from": "OQMD"}, {"formula": "C", "share_of_atoms": 0.32}], "energy_above_that_mixture_meV_per_atom": 334}, "structure": {"cell": {"a": 6.817, "b": 7.168, "c": 9.855, "alpha": 92.35, "beta": 92.33, "gamma": 112.33}, "sites": [["C", "2i", -0.0239, 0.2596, 0.0071], ["C", "2i", 0.0683, 0.1153, 0.7601], ["C", "2i", 0.1354, 0.8893, 0.221], ["C", "2i", 0.1149, 0.6307, 0.6092], ["C", "2i", 0.1794, 0.8153, 0.0977], ["C", "2i", 0.203, 0.5006, 0.5275], ["C", "2i", 0.1771, 0.2619, 0.9858], ["C", "2i", 0.2268, 0.1926, 0.8633], ["C", "2i", 0.3084, 0.9608, 0.3315], ["H", "2i", -0.0574, 0.3136, 0.1039], ["H", "2i", 0.0334, 0.5485, 0.6953], ["H", "2i", 0.1058, 0.0622, 0.6638], ["H", "2i", 0.1889, 0.1561, 0.4231], ["H", "2i", 0.2414, 0.7729, 0.6465], ["H", "2i", 0.3368, 0.8185, 0.0836], ["H", "2i", 0.2899, 0.5816, 0.443], ["H", "2i", 0.3087, 0.4556, 0.5929], ["H", "2i", 0.385, 0.1995, 0.8467], ["H", "2i", 0.402, 0.122, 0.5115], ["O", "2i", 0.0332, 0.3193, 0.4739], ["O", "2i", 0.2993, 0.4144, 0.2004], ["O", "2i", 0.4505, 0.8919, 0.3317], ["O", "2i", 0.4899, 0.6822, 0.9159], ["N", "2i", 0.3016, 0.0954, 0.4265], ["N", "2i", 0.3401, 0.3372, 0.0977]], "relaxed_in": "r²SCAN+rVV10", "before_relaxation": {"source": "a measured one from the Crystallography Open Database", "space_group": "P-1", "cell": {"a": 6.914, "b": 7.429, "c": 10.006, "alpha": 94.4, "beta": 95.08, "gamma": 111.3}, "sites": [["C", "2i", 0.0327, 0.2736, 0.0032], ["C", "2i", 0.0877, 0.0961, 0.7622], ["C", "2i", 0.1011, 0.8818, 0.2244], ["C", "2i", 0.1184, 0.6315, 0.6105], ["C", "2i", 0.1265, 0.7909, 0.1041], ["C", "2i", 0.2009, 0.5005, 0.5314], ["C", "2i", 0.2174, 0.2486, 0.9869], ["C", "2i", 0.2498, 0.1627, 0.868], ["C", "2i", 0.2806, 0.9474, 0.3364], ["H", "2i", 0.0147, 0.3336, 0.086], ["H", "2i", 0.0525, 0.5665, 0.6867], ["H", "2i", 0.106, 0.0349, 0.68], ["H", "2i", 0.1929, 0.137, 0.4303], ["H", "2i", 0.2356, 0.7534, 0.6483], ["H", "2i", 0.2542, 0.773, 0.0954], ["H", "2i", 0.2736, 0.5681, 0.4581], ["H", "2i", 0.3034, 0.4696, 0.5915], ["H", "2i", 0.3798, 0.1495, 0.8588], ["H", "2i", 0.389, 0.1125, 0.5046], ["O", "2i", 0.0326, 0.3237, 0.4743], ["O", "2i", 0.358, 0.4009, 0.2036], ["O", "2i", 0.4157, 0.8749, 0.3346], ["O", "2i", 0.4533, 0.7099, 0.9108], ["N", "2i", 0.2861, 0.0829, 0.4336], ["N", "2i", 0.3865, 0.3181, 0.1014]]}}, "measured": ["Measured at 150 K: a = 6.914 Å, b = 7.429 Å, c = 10.006 Å, α = 94.40°, β = 95.08° and γ = 111.30° (Chem.Commun., 2013; COD 7109671). The relaxed volume is 6.2% smaller. In the measured cell, the relaxed fractional coordinates put the farthest atom 0.58 Å from its measured place."], "notes_on_the_results": {"notes": ["The crystal's relaxation moved far from the starting structure.", "Its volume ends 6% smaller than in the measured structure from which it began. The calculation leaves out thermal and zero-point expansion.", "The strongest bonds, judged by their lengths, form separate C₇H₆O₃N₂ and C₄H₈O₂ groups, and the shortest contact between those is H–O at 1.84 Å. That joins two of one kind of part, and not parts of different kinds. Between atoms other than H it is O–N at 2.84 Å.", "Started from a learned potential's guess instead, DFT ends with 38 of the 50 atoms over 0.15 Å from the places that are given, by up to 1.04 Å for H, in a cell that is strained by up to 8%. That is 8 meV lower for all 50 atoms together, though on another k-mesh.", "No moments survive from a start with parallel spins.", "The band gap is indirect, from the zone-boundary point k = (0.5, 0, 0) to a point near k = (0.17, 0.3, 0.08). The least direct gap lies at a point near k = (0.37, 0.12, 0.06). Here k is in the reciprocal axes of the conventional cell."]}, "run_times": {"relaxation_and_ground_state": ["The learned potential PET-MAD, first guess at the structure, which DFT may not use (50 atoms): 55 s on 4 vCPUs (AMD EPYC).", "r²SCAN+rVV10 single point, 2 runs (50 atoms, 24 k-points, spin-polarised): 12 to 13 s each on 16 vCPUs (AMD EPYC).", "r²SCAN+rVV10 relaxation, 7 runs (50 atoms): from 10 s (24 k-points, 2 steps) to 40 s (24 k-points, 20 steps) on 16 vCPUs (AMD EPYC), summing to 2.6 min.", "r²SCAN+rVV10 single point with band energies, 3 runs (50 atoms, 24 k-points): from 9 s (bands at 15 k-points) to 19 s (bands at 91 k-points) on 16 vCPUs (AMD EPYC), summing to 44 s.", "Together these used 64 vCPU-minutes."]}}